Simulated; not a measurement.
{"formula": "Na2Sn(BO3)2", "space_group": "R-3", "property": "elastic stiffness", "method": {"name": "r²SCAN, from the stresses under strains of about 1% with the atoms relaxed, at 0 K", "program": "dft", "known_error": "In our tests of r²SCAN on semiconductors and insulators without moments, the bulk modulus was typically 6% from the measured one (167 crystals), and the shear modulus 4%, mostly too high (57)."}, "notes": ["The constants are the independent ones, in Voigt's notation, with x along a and y in the plane of a and b.", "The first three moduli are a polycrystal's, as Hill's means of Reuss's and Voigt's bounds, and they give the sound speeds and the Debye temperature. The hydrostatic bulk modulus is a single crystal's, in the limit of zero pressure. The minimum conductivity is Cahill's estimate of what vibrations alone would carry in the same solid fully disordered, at high temperature, and isn't the crystal's.", "An elastically stable crystal can still have unstable vibrations.", "The values leave out spin–orbit coupling.", "The remaining notes are on the crystal's structure and ground state.", "The gap in r²SCAN is typically 20 to 30% too narrow, by our tests."], "caution": "Some of these results are doubtful; see the notes after them.", "structure": {"cell": {"a": 4.972, "c": 16.571}, "sites": [["Na", "6c", 0, 0, 0.1933], ["Sn", "3a", 0, 0, 0], ["B", "6c", 0, 0, 0.4056], ["O", "18f", 0.0313, 0.4239, 0.2581]], "relaxed_in": "r²SCAN", "starting_structure": "a calculated one, made by putting other elements into a structure from the Materials Project or the Crystallography Open Database and relaxing it with the learned potential PET-OMat"}, "values": {"bulk_modulus_GPa": 94.4, "shear_modulus_GPa": 50.5, "young_modulus_GPa": 129, "poisson_ratio": 0.27, "elastically_stable": true, "elastic_constants_GPa": {"C11": 229, "C12": 52.6, "C13": 46.6, "C33": 130, "C44": 29.0, "C14": -13.8, "C15": 5.2}, "density_g_per_cm3": 3.96, "hydrostatic_bulk_modulus_GPa": 90.9, "bulk_modulus_bounds_GPa": [90.9, 97.8], "shear_modulus_bounds_GPa": [42.3, 58.8], "universal_anisotropy_index": 2.0, "bulk_over_shear_modulus": 1.87, "young_moduli_along_x_y_z_GPa": [196, 196, 115], "linear_compressibilities_along_x_y_z_per_TPa": [2.58, 2.58, 5.84], "longitudinal_sound_speed_km_per_s": 6.39, "transverse_sound_speed_km_per_s": 3.57, "mean_sound_speed_km_per_s": 3.97, "debye_temperature_K": 536, "minimum_lattice_thermal_conductivity_W_per_m_K": 1.5}, "ground_state": {"method": "r²SCAN", "program": "dft", "energy_above_hull_meV_per_atom": 0, "magnetic_order": "none"}, "notes_on_the_results": {"notes": ["The crystal is so anisotropic that its polycrystal's shear modulus, and what follows from that, is only a rough guide."]}, "run_times": {"this_property": ["r²SCAN relaxation in a fixed cell for the elastic constants, 5 runs (11 atoms, 196 k-points): from 6 s (1 step) to 25 s (5 steps) on 4 vCPUs, summing to 95 s."]}}